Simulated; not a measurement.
{"formula": "MnSO4·H2O", "space_group": "C2/c", "property": "effective masses", "method": {"name": "r²SCAN+U without spin–orbit coupling or phonons, as the bare bands' conductivity masses, averaged over each edge's carriers at 300 K", "program": "The DFT code and BoltzTraP2 26.3.1"}, "notes": ["A carrier's mass is the harmonic mean over directions.", "The distance to the next band is the least at one k-point, among the states within 0.1 eV of the edge.", "The moments are held in their order, which a real crystal may have lost at 300 K. Another order, even of nearly the same energy, can halve or double a heavy mass.", "These masses can depend strongly on the U, and with the same U two codes differed by a quarter in one of our tests. Real carriers in such a crystal may hop as small polarons, which are left out.", "The remaining notes are on the crystal's structure and ground state.", "In our tests on oxides of divalent Mn or Ni, the gap in r²SCAN with a U was mostly too narrow, by up to 1.8 eV.", "r²SCAN+U can choose the wrong magnetic order, or give one to a crystal that really has none."], "caution": "Some of these results are doubtful; see the notes after them.", "structure": {"cell": {"a": 6.924, "b": 7.915, "c": 7.806, "beta": 115.56}, "sites": [["Mn", "4c", 0.25, 0.25, 0], ["H", "8f", 0.09, 0.0341, 0.7111], ["S", "4e", 0, 0.4107, 0.25], ["O", "4e", 0, 0.8935, 0.25], ["O", "8f", 0.0186, 0.3047, 0.1032], ["O", "8f", 0.193, 0.4791, 0.8365]], "relaxed_in": "r²SCAN+U (U = 1.7 eV on Mn)", "starting_structure": "a measured one from the Crystallography Open Database"}, "values": {"electron_mass_mₑ": 0.52, "electron_masses_by_direction_mₑ": {"at 14° from [10−1]": 0.51, "at 7° from [101]": 0.53, "along b": 0.54}, "electron_density_of_states_mass_mₑ": 0.52, "effective_density_of_conduction_states_at_300_K_per_cm3": 9.3e+18, "distance_to_the_next_conduction_band_of_its_spin_eV": 0.41, "hole_mass_mₑ": 3.9, "hole_masses_by_direction_mₑ": {"at 3° from c": 2.7, "along b": 3.0, "at 3° from the normal to the bc plane": 16}, "hole_density_of_states_mass_mₑ": 3.9, "effective_density_of_valence_states_at_300_K_per_cm3": 1.9e+20, "distance_to_the_next_valence_band_of_its_spin_eV": 0.24}, "ground_state": {"method": "r²SCAN+U", "program": "dft", "energy_above_hull_meV_per_atom": 0, "magnetic_order": "antiferromagnetic"}, "notes_on_the_results": {"notes": ["The magnetic cell is twice as large as the crystal's primitive cell. That folds the bands, so the next band can be the same one, brought from another wavevector."], "on_the_method": {"known_error": "We have no test on magnets or on bands as narrow as its holes', whose masses depend strongly on the functional and the U, and whose real carriers often hop as small polarons."}}, "run_times": {"this_property": ["r²SCAN+U single point with band energies, 5 runs (36 atoms, 120 k-points, spin-polarised): from 28 s (bands at 52 k-points) to 86 s (bands at 320 k-points) on 16 vCPUs (AMD EPYC), summing to 5.2 min.", "BoltzTraP2, band interpolation and Boltzmann transport (36 atoms, 6 bands, 558 irreducible k-points): 5 s on 4 vCPUs (Intel Xeon).", "Together these used 83 vCPU-minutes."]}}